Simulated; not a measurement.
{"formula": "Ba2CuTeS5", "space_group": "Cmc2_1", "property": "Bader charges", "method": {"name": "r²SCAN+rVV10, with Bader's analysis of the density", "program": "our DFT code", "known_error": "In our tests on over 100 crystals, our DFT code's and VASP's mean charges of an element differed by 0.01 e in the median, and by about 0.3 e at most, in perchlorates, where our DFT code's match a calculation with all the electrons."}, "notes": ["Sites are numbered by element in the order of the structure's list, and are given only where an element's atoms differ by 0.05 e or more.", "A Bader charge is not an oxidation state: in a salt it's usually smaller, and in an alloy it also counts how the atoms share the space.", "Our own script averages the atoms' charges, and gives any maximum of the density on a bond between two like atoms of a non-metal or metalloid to those atoms.", "The values leave out spin–orbit coupling.", "The remaining notes are on the crystal's structure and ground state.", "A non-collinear magnetic order, of which none was calculated, may be lower.", "r²SCAN+rVV10 can choose the wrong magnetic order, or give one to a crystal that really has none."], "caution": "The crystal's structure or ground state is in some doubt; see the notes after the results.", "structure": {"cell": {"a": 4.102, "b": 18.281, "c": 12.091}, "sites": [["Ba", "4a", 0, 0.1149, 0], ["Ba", "4a", 0, 0.1191, 0.3944], ["Cu", "4a", 0, 0.4713, 0.2337], ["Te", "4a", 0, 0.2114, 0.6941], ["S", "4a", 0, 0.0347, 0.6704], ["S", "4a", 0, 0.2886, 0.0476], ["S", "4a", 0, 0.2918, 0.3413], ["S", "4a", 0, 0.3441, 0.6967], ["S", "4a", 0, 0.4966, 0.4132]], "relaxed_in": "r²SCAN+rVV10", "starting_structure": "a calculated one from the Alexandria database"}, "values": {"mean_charges_e": {"Ba": 1.48, "Cu": 0.62, "Te": 1.22, "S": -0.96}, "charges_of_unlike_sites_e": {"S1": -0.9, "S2": -0.92, "S3": -0.92, "S4": -0.98, "S5": -1.1}, "mean_basin_volumes_Å3": {"Ba": 25.3, "Cu": 14.9, "Te": 21.3, "S": 28.0}}, "ground_state": {"method": "r²SCAN+rVV10", "program": "our DFT code", "energy_above_hull_meV_per_atom": 75, "magnetic_order": "antiferromagnetic"}, "notes_on_the_results": {"notes": ["The remaining notes are on the crystal's structure and ground state.", "The ground state's band edges weren't searched for again with spin–orbit coupling, so its gap with that may be too wide.", "In r²SCAN+rVV10, a gap as narrow as this crystal's is often half the real one, or less."]}, "run_times": {"this_property": ["Our DFT code, r²SCAN+rVV10 single point with Bader charges (36 atoms, 40 k-points, spin-polarised): 2.7 min on 16 vCPUs (AMD EPYC)."]}}